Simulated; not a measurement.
{"formula": "CeFeSiN", "space_group": "P4/nmm", "property": "electric field gradients and quadrupole couplings", "method": {"name": "r²SCAN", "program": "dft", "known_error": "In our tests on 74 crystals, none a known magnet or with a U, 83 quadrupole couplings lay typically 10% from the measured ones, but small ones can be far off, and in four salts with nearly degenerate d orbitals Fe's Mössbauer splittings were mostly 1.6 to 3 times too large."}, "notes": ["The gradients are for atoms at rest. Vzz is the tensor's principal value of largest size. A coupling is the size of eQVzz/h, for the isotope's tabulated quadrupole moment Q (Stone, IAEA, INDC(NDS)-0833, 2021).", "Spin–orbit coupling is left out, which can move the gradients at and beside Ce. In our tests it moved some heavy elements' by next to nothing, and Bi's in Bi₂Se₃ by over half.", "The gradients are those of the magnetic state, whose order, uneven filling of the orbitals or slight distortion can give a site a gradient or an asymmetry that the structure's symmetry forbids. Where it makes a site's atoms differ, the largest is given. An NQR line leaves out the hyperfine field of that order, which would split it.", "The remaining notes are on the crystal's structure and ground state.", "r²SCAN leaves the 4f electron of trivalent Ce at the Fermi level, which can make an insulator a metal. A partly filled 4f shell has several states in r²SCAN, and a calculation can end in one that is up to 0.1 eV per atom above the lowest.", "r²SCAN can give a metal moments that are too large, or that the real one lacks, and can choose the wrong order."], "caution": "Some of these results are doubtful; see the notes after them.", "structure": {"origin_choice": 2, "cell": {"a": 3.734, "c": 8.538}, "sites": [["Ce", "2c", 0.25, 0.25, 0.3461], ["Fe", "2a", 0.75, 0.25, 0], ["Si", "2c", 0.25, 0.25, 0.8362], ["N", "2c", 0.25, 0.25, 0.6281]], "relaxed_in": "r²SCAN", "starting_structure": "a calculated one from the Alexandria database"}, "values": {"sites": {"Ce": {"Vzz_1e21_V_per_m2": null}, "Fe": {"Vzz_1e21_V_per_m2": -2.49, "asymmetry": 0.0}, "Si": {"Vzz_1e21_V_per_m2": -0.36, "asymmetry": 0.0}, "N": {"Vzz_1e21_V_per_m2": 0.15, "asymmetry": 0.0, "Vzz_axis": "along c (towards a neighbouring Si)", "isotope": "14N", "quadrupole_coupling_size_MHz": 0.074, "highest_NQR_line_MHz": 0.056}}}, "ground_state": {"method": "r²SCAN", "program": "dft", "energy_above_hull_meV_per_atom": 0, "magnetic_order": "ferromagnetic"}, "notes_on_the_results": {"notes": ["In 10²¹ V/m², Vzz comes out as −6.29 (asymmetry 0.00) at Ce. That isn't given as a value, since the f shell may be partly filled, and this calculation can't be relied on for which of its orbitals are filled.", "By Löwdin's projections, N's p orbital along the axis of Vzz holds 1.38 electrons, and the two across it 1.42 each on average. These counts move charge from anions to cations, so they compare only between sites with like neighbours, and to about 0.03 electron. In our tests an imbalance of under 0.2 electron followed the gradient poorly.", "At Fe and Si, a coarser mesh of k-points may change the gradient by up to a quarter, or by 0.04 × 10²¹ V/m² where it is small."]}, "run_times": {"this_property": ["r²SCAN single point with electric field gradients, 2 runs (8 atoms, spin-polarised): 36 s (3,388 k-points) and 46 s (1,568 k-points) on 16 vCPUs.", "r²SCAN single point (8 atoms, 784 k-points, spin-polarised): 48 s on 4 vCPUs (AMD EPYC).", "Together these used 25 vCPU-minutes."]}}